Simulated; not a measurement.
{"formula": "BiSbS3", "space_group": "Pnma", "property": "band gap", "method": {"name": "HSE06, without phonons or spin–orbit coupling, but for the values that name the coupling", "program": "dft", "known_error": "In our tests on 56 compounds of Tl, Pb or Bi, HSE06 without spin–orbit coupling missed the measured gap by 0.5 eV on average, and was usually too wide."}, "notes": ["HSE06's band edges were sought on its k-mesh, at points where the ground state's bands lie at or near their edges, and where its own levels pointed to a narrower gap. So a place that symmetry doesn't fix is usually taken from those bands, and is only rough.", "The change that spin–orbit coupling makes to the gap is from HSE06 made self-consistent with it.", "In our tests on 16 gaps under 4 eV, HSE06 with the coupling was 0.2 eV narrower than measured on average, and it can be 1 eV narrower in an ionic crystal.", "Coordinates of k are in the reciprocal axes of the conventional cell."], "structure": {"cell": {"a": 10.571, "b": 3.935, "c": 12.783}, "sites": [["Bi", "4c", 0.1668, 0.25, 0.0334], ["Sb", "4c", 0.0325, 0.25, 0.6404], ["S", "4c", 0.1383, 0.25, 0.4653], ["S", "4c", 0.3216, 0.25, 0.2059], ["S", "4c", 0.4641, 0.25, 0.6245]], "relaxed_in": "r²SCAN+rVV10", "starting_structure": "a calculated one from the Alexandria database"}, "values": {"band_gap_eV": 1.86, "gap_type": "indirect", "valence_top_at": "near k = (0.05, 0.05, 0.33)", "conduction_bottom_at": "near k = (0.36, 0, 0)", "least_direct_gap_eV": 1.89, "least_direct_gap_at": "near k = (0.33, 0, 0)", "band_gap_with_spin_orbit_eV": 1.39, "least_direct_gap_with_spin_orbit_eV": 1.42}, "ground_state": {"method": "r²SCAN+rVV10", "program": "dft", "energy_above_hull_meV_per_atom": 25, "band_gap_eV": 1.49, "band_gap_with_spin_orbit_eV": 1.06, "magnetic_order": "none"}, "notes_on_the_results": {"notes": ["At their nearest, the two edges' k-points lie 0.26 Å⁻¹ apart.", "The remaining notes are on the crystal's structure and ground state.", "Another structure of this formula, one from the Materials Project in space group Pnma too but with its atoms arranged differently, lies 23 meV per atom below the crystal."]}, "run_times": {"this_property": ["HSE06 single point with band energies (20 atoms, 32 k-points, bands at 4 k-points): 35 s on 32 vCPUs (AMD EPYC).", "HSE06 single point with band energies (20 atoms, 10 k-points, bands at 4 k-points): 28 s on 16 vCPUs (AMD EPYC).", "HSE06+SOC single point with band energies (20 atoms, 10 k-points, bands at 4 k-points): 2.1 min on 32 vCPUs (AMD EPYC).", "Together these used 92 vCPU-minutes."]}}